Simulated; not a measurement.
{"material": "A free film of monoclinic (P2₁/c) Hf0.5Zr0.5O2 with (-111) faces, 3 layers of cations thick, with its lattice free, bare", "series": ["A free film of monoclinic (P2₁/c) Hf0.5Zr0.5O2 with (-111) faces, 3 layers of cations thick, bare. What changes is the strain.", "A free film of monoclinic (P2₁/c) Hf0.5Zr0.5O2 with (-111) faces, with its lattice free, bare. What changes is the thickness.", "A free film of a compound in the phase monoclinic (P2₁/c) with (-111) faces, 3 layers of cations thick, with its lattice free, bare. What changes is the compound.", "A free film of Hf0.5Zr0.5O2 with faces that come from the fluorite cube's {111}, 3 layers of cations thick, with its lattice free, bare. What changes is the phase and its face."], "method": "Plane-wave PAW DFT in VASP 6.6.1, with static nuclei and a 600 eV cutoff, on a neutral periodic film of Zr6Hf6O24 with 14 Å of vacuum and a dipole correction. It was cut from the crystal's r²SCAN+rVV10 structure (indexed on a cell of 5.107, 5.209 and 5.268 Å at 90.0°, 99.2° and 90.0°), with a face of 6.726 × 7.295 Å at 63.6°. Hf and Zr fill alternate planes, which cross the film. Energies are on a 1×2 k-mesh that is shifted off Γ. Levels are on a 2×2 one with Γ, which can miss a band's edge, and so are HSE06's energies, as differences from r²SCAN+rVV10's. One-shot HSE06 is HSE06's energy and levels on r²SCAN+rVV10's orbitals, without self-consistency. There is no vibrational energy, substrate or electrode. It began as the film that was found at that lattice with the help of the learned potential PET-MAD, whose search is in its own record, and r²SCAN+rVV10 then relaxed its atoms and its face's cell, with steps from PET-MAD. Areas are those before that, and its bonds are compared with the crystal's with that strain undone. Every atom was free, with no symmetry. The other functionals' values are single points on that structure and on its crystal's. By our own marks, a film keeps its phase if at most a twentieth of its middle layers' bonds break, as few are new, and as vectors they lie within 0.42 Å of the crystal's on average. A bond that moves by over 1.2 Å counts as broken.", "known_errors": ["r²SCAN+rVV10's bare surface energies, as means over Wulff shapes, against 17 measured on oxides, nearly all by calorimetry on powders: 28% off on average (our mark is 25%), and 7 are too large in size; the changes between them are 79% off (mark 50%), and 37 of 49 go the right way. This missed our marks. The measurements disagree too: monoclinic ZrO2 has 3.45 J/m² by its heat of solution (Radha et al., 2009), and 1.93 by that of adsorbing water (Drazin and Castro, 2015).", "r²SCAN+rVV10's shifts of the outer atoms, against 18 from diffraction on TiO2, Al2O3, MgO and ZnO: 64% off on average (our mark is 40%), and 12 are too large in size; 16 of 18 have the right sign. This missed our marks.", "The crystals' ionisation energies in HSE06, one-shot or self-consistent, against 9 from photoemission on oxides and GaN: 7% off on average (our mark is 10%), and 3 are too large in size; the changes between them are 71% off (mark 50%), and 24 of 27 go the right way. This missed our marks.", "A search with twice the effort, from another seed, found a lower form, by over 0.02 J/m², in 0 of 40 bare films that keep their phase. The largest gain was 0.00 J/m², or 0% of their mean surface energy.", "The records give the forms so found, but a film with no such start may have missed as much.", "In PBEsol, Quantum ESPRESSO's energies for each area differ from VASP's by 1.1% on average, in 82 of our bare films.", "On average over the 306 of our bare Hf0.5Zr0.5O2 films that had both, one-shot HSE06 differs from self-consistent HSE06 by 0.2% in the energy for each area, +0.05 eV (+0.6%) in the ionisation energy and +0.13 eV (+2.4%) in the gap."], "thickness_at_the_crystal's_density_nm": 0.94, "r²SCAN+rVV10_phase": "Of the 50 bonds that its middle has as cut, it has broken 0, and it has made 0 new. As vectors they lie 0.10 Å from the crystal's. The coordination there is 6.8. So it keeps its phase.", "energies": {"about": "The film's energy over that of its crystal, for the area of its two faces, so it's their mean.", "surface_energy_J_per_m2": {"r²SCAN+rVV10": 1.377, "r²SCAN": 1.162, "PBEsol": 1.07, "LDA": 1.243, "one-shot HSE06": 1.034, "HSE06": 1.032, "spread_as_percent_of_the_main_value": 25}, "the_compound's_usual_phase": "monoclinic (P2₁/c)", "the_film's_energy_over_that_phase's_crystal_meV_per_cation": {"r²SCAN+rVV10": 629.9, "r²SCAN": 531.5, "PBEsol": 489.4, "LDA": 568.3, "one-shot HSE06": 473.0, "HSE06": 471.9}}, "r²SCAN+rVV10_stress": {"principal_strains_percent": [-0.54, -2.28], "energy_gained_by_freeing_the_lattice_meV_per_cation": 22.5}, "levels_eV": {"the_top's_vacuum_over_the_bottom's": {"r²SCAN+rVV10": 0.0, "r²SCAN": 0.0, "PBEsol": 0.0, "LDA": 0.0, "HSE06": 0.0}, "about_the_edges": "Against the vacuum beside each face. The film's own edges are its last filled and first empty levels, wherever in the film they lie. The crystal's edges are those of the bulk, placed by the mean potential at the middle layers' cations, so they leave out surface states and confinement.", "the_film's_own_edges": {"r²SCAN+rVV10": {"top": {"ionisation_energy": 6.91, "electron_affinity": 2.78}, "bottom": {"ionisation_energy": 6.92, "electron_affinity": 2.78}, "gap": 4.13}, "one-shot HSE06": {"top": {"ionisation_energy": 7.67, "electron_affinity": 2.33}, "bottom": {"ionisation_energy": 7.67, "electron_affinity": 2.34}, "gap": 5.33}, "HSE06": {"top": {"ionisation_energy": 7.62, "electron_affinity": 2.39}, "bottom": {"ionisation_energy": 7.62, "electron_affinity": 2.39}, "gap": 5.23}}, "the_crystal's_edges": {"r²SCAN+rVV10": {"top": {"ionisation_energy": 7.2, "electron_affinity": 2.93}, "bottom": {"ionisation_energy": 7.21, "electron_affinity": 2.94}, "gap": 4.27}, "one-shot HSE06": {"top": {"ionisation_energy": 7.93, "electron_affinity": 2.49}, "bottom": {"ionisation_energy": 7.94, "electron_affinity": 2.49}, "gap": 5.44}, "HSE06": {"top": {"ionisation_energy": 7.9, "electron_affinity": 2.55}, "bottom": {"ionisation_energy": 7.9, "electron_affinity": 2.55}, "gap": 5.35}}}, "r²SCAN+rVV10_structure": {"about": "Coordinations are Hoppe's effective ones, with their weighted bond lengths. An anion's charge is Bader's, with its hydrogens'. A face's anions are those down to 1.2 Å under its outer layer of cations.", "space_group_within_0.05_A": "P1", "its_cut_leaves_two_like_faces": true, "the_crystal": {"coordination": 6.7, "bond_A": 2.134, "bader_charge_e": 2.67, "anions": ["4 O on 3 cations at 2.09 Å, -1.31 e", "4 O on 4 cations at 2.20 Å, -1.36 e"]}, "layers_of_cations_from_the_top": {"coordination": [5.9, 6.8, 5.9], "bond_A": [2.103, 2.125, 2.104], "bader_charge_e": [2.63, 2.66, 2.63]}, "spacings_between_them_A": [3.199, 3.195], "their_changes_from_the_crystal's_percent": [1.6, 1.5], "each_face's_anions_and_any_foreign_ones_inside": {"top": ["1 O on 2 cations at 1.97 Å, -1.20 e", "4 O on 3 cations at 2.12 Å, -1.33 e", "2 O on 4 cations at 2.18 Å, -1.36 e"], "bottom": ["1 O on 2 cations at 1.97 Å, -1.20 e", "4 O on 3 cations at 2.13 Å, -1.33 e", "2 O on 4 cations at 2.18 Å, -1.36 e"]}, "cell_A": [[6.576, 0.018, 0.0], [3.183, 6.507, 0.0], [0.0, 0.0, 22.9]], "fractional_positions": {"O": "0.3882 0.9468 0.6940; 0.7665 0.0805 0.6760; 0.2919 0.5976 0.6710; 0.0029 0.2604 0.6545; 0.7297 0.6231 0.6419; 0.4076 0.2698 0.6083; 0.9603 0.7954 0.5984; 0.3084 0.9266 0.5833; 0.7062 0.3330 0.5563; 0.0667 0.4454 0.5401; 0.6131 0.9784 0.5285; 0.3100 0.6197 0.5106; 0.0242 0.0003 0.4880; 0.7132 0.6455 0.4711; 0.2661 0.1764 0.4606; 0.6224 0.2864 0.4438; 0.0222 0.6875 0.4159; 0.3712 0.8253 0.4016; 0.9207 0.3533 0.3919; 0.6077 0.9940 0.3604; 0.3348 0.3535 0.3426; 0.0289 0.0281 0.3294; 0.5679 0.5384 0.3250; 0.9395 0.6692 0.3060", "Hf": "0.1274 0.9361 0.6541; 0.0824 0.4907 0.6298; 0.4271 0.3072 0.5161; 0.3847 0.8597 0.4950; 0.7352 0.6801 0.3709; 0.6880 0.2400 0.3574", "Zr": "0.6433 0.3803 0.6438; 0.5915 0.9403 0.6307; 0.9452 0.7635 0.5043; 0.9036 0.3147 0.4842; 0.2479 0.1303 0.3693; 0.1992 0.6822 0.3441"}}, "run_times": ["a crystal's r²SCAN+rVV10 relaxation in VASP, with steps from PET-MAD (12 atoms): 255 s on 16 vCPUs (AMD EPYC).", "a search of the faces with the learned potential PET-MAD, 2 runs (36 atoms): 177 to 420 s each on 16 vCPUs (Intel Xeon).", "a film's r²SCAN+rVV10 relaxation in VASP, with steps from PET-MAD, 2 runs (36 atoms): 417 to 948 s each on 16 vCPUs (AMD EPYC, Intel Xeon).", "relaxations with the learned potential PET-MAD (36 atoms): 51 s on 8 vCPUs (AMD EPYC).", "a film's single points in VASP, in r²SCAN+rVV10, r²SCAN, PBEsol and the LDA, with Bader's charges by critic2 (36 atoms): 512 s on 16 vCPUs (AMD EPYC).", "a film's one-shot HSE06 single point in VASP, after one in r²SCAN+rVV10 (36 atoms): 453 s on 16 vCPUs (Intel Xeon).", "a film's HSE06 single point in VASP, after one in r²SCAN+rVV10 (36 atoms): 2,757 s on 32 vCPUs (AMD EPYC).", "a crystal's single points in VASP, in r²SCAN+rVV10, r²SCAN, PBEsol and the LDA, with Bader's charges by critic2 (12 atoms): 233 s on 8 vCPUs (AMD EPYC).", "a crystal's one-shot HSE06 single point in VASP, after one in r²SCAN+rVV10, 2 runs (12 atoms): 210 to 269 s each on 8 vCPUs (AMD EPYC).", "a crystal's HSE06 single point in VASP, after one in r²SCAN+rVV10, 2 runs (12 atoms): 929 to 1,204 s each on 32 vCPUs (AMD EPYC).", "a crystal's single points in VASP, in r²SCAN+rVV10, r²SCAN, PBEsol and the LDA, with Bader's charges by critic2 (12 atoms): 322 s on 16 vCPUs (AMD EPYC)."]}